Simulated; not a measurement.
{"formula": "CuZnFe4O8", "space_group": "R3m", "property": "magnetic moments under pressure", "method": {"name": "r²SCAN+U (U = 2.5 eV on Fe), from cells of slightly less and more volume with the shape and atoms relaxed, at 0 K", "program": "dft", "known_error": "In our tests of r²SCAN on three strongly magnetic metals, the net moment's fall with pressure was within 12% of the measured one in two of them, but three times too small in YFe₂, and in 29 crystals whose d ln m/d ln V was 1 or more, another meta-GGA found no magnetic order in half, and typically differed by a factor of two in the rest."}, "notes": ["The remaining notes are on the crystal's structure and ground state.", "r²SCAN binds monovalent Cu in oxides too weakly against divalent Cu and the metal, by about 0.1 eV for each Cu atom in our test against measurement. So it makes Cu₂O unstable against CuO and Cu, though the real one is stable.", "r²SCAN+U can choose the wrong magnetic order, or give one to a crystal that really has none."], "caution": "Some of these results are doubtful; see the notes after them.", "structure": {"cell": {"a": 5.964, "c": 14.474}, "sites": [["Cu", "3a", 0, 0, 0], ["Zn", "3a", 0, 0, 0.3767], ["Fe", "3a", 0, 0, 0.6219], ["Fe", "9b", 0.1685, 0.8315, 0.8321], ["O", "3a", 0, 0, 0.2411], ["O", "3a", 0, 0, 0.7547], ["O", "9b", 0.1553, 0.8447, 0.0885], ["O", "9b", 0.1734, 0.8266, 0.5779]], "relaxed_in": "r²SCAN+U (U = 2.5 eV on Fe)", "starting_structure": "a calculated one from the Materials Project"}, "values": {"log_moment_slope_with_log_volume": 0.08, "hydrostatic_bulk_modulus_GPa": 188}, "ground_state": {"method": "r²SCAN+U", "program": "dft", "energy_above_hull_meV_per_atom": 41, "magnetic_order": "ferrimagnetic"}, "notes_on_the_results": {"notes": ["With 2% less and more volume (steps of 0.02 in ln V), and the shape and atoms relaxed, in the same magnetic order, the pressure changes by +3.92 and −3.59 GPa, which is a bulk modulus of 188 GPa. Each 1% of volume changes a by 0.32% and c by 0.35%.", "The integral of the spin density's size, which is 1.40 μB per atom, changes by −0.17% when squeezed and by +0.16% when stretched, so d ln m/d ln V is 0.08. The net moment doesn't change.", "A small strain leads to a lower energy, so the structure may be unstable, and these results are for it with its symmetry kept.", "The remaining notes are on the crystal's structure and ground state.", "The Cu ions lie on a symmetry axis and, by a rough count from the net moment, may have their d level partly filled, and no run started from a Jahn–Teller distortion that alternates from ion to ion. So r²SCAN+U could have missed a gap that needs such a distortion, or an order of the orbitals or charges.", "The crystal comes out as a metal with its U, which suits insulators: a U favours moments, and an order of charges or orbitals that would open a gap can be missed."]}, "run_times": {"this_property": ["r²SCAN+U relaxation in a fixed cell, 5 runs (14 atoms, 676 k-points, spin-polarised): from 20 s (2 steps) to 15 min (4 steps) on 16 vCPUs, summing to 17 min."]}}